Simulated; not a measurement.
{"formula": "Ca3Ni4Si4N3", "space_group": "I4/mmm", "property": "electric field gradients and quadrupole couplings", "method": {"name": "r²SCAN", "program": "our DFT code", "known_error": "In our tests on 74 crystals, 83 quadrupole couplings of various elements lay typically 10% from the measured ones, and within 25% four times in five, though small ones can be far off."}, "notes": ["The gradients are for atoms at rest. Vzz is the tensor's principal value of largest size. A coupling is the size of eQVzz/h, for the isotope's tabulated quadrupole moment Q (Stone, IAEA, INDC(NDS)-0833, 2021). A site's number counts its element's sites in the structure's order.", "The gradient at Ni is less sure than the known error says. In our repeats of gradients over 0.3 × 10²¹ V/m² that passed our other checks, our DFT code's and VASP's sizes differed by over a quarter at 17 of 48 sites of Ni and 12 of 44 of Ir, against 4% of all others."], "values": {"sites": {"Ca1": {"Vzz_1e21_V_per_m2": 1.52, "asymmetry": 0.0, "isotope": "43Ca", "quadrupole_coupling_size_MHz": 1.5, "highest_NQR_line_MHz": 0.322}, "Ca2": {"Vzz_1e21_V_per_m2": 1.04, "asymmetry": 0.0, "isotope": "43Ca", "quadrupole_coupling_size_MHz": 1.03, "highest_NQR_line_MHz": 0.221}, "Ni": {"Vzz_1e21_V_per_m2": -1.88, "asymmetry": 0.29, "isotope": "61Ni", "quadrupole_coupling_size_MHz": 7.35, "highest_NQR_line_MHz": 3.72}, "Si1": {"Vzz_1e21_V_per_m2": -6.17, "asymmetry": 0.0}, "Si2": {"Vzz_1e21_V_per_m2": -1.35, "asymmetry": 0.0}, "N1": {"Vzz_1e21_V_per_m2": 0.76, "asymmetry": 0.0, "Vzz_axis": "along c (towards a neighbouring Si)", "isotope": "14N", "quadrupole_coupling_size_MHz": 0.376, "highest_NQR_line_MHz": 0.282}, "N2": {"Vzz_1e21_V_per_m2": -0.8, "asymmetry": 0.0, "Vzz_axis": "along c (towards a neighbouring Si)", "isotope": "14N", "quadrupole_coupling_size_MHz": 0.397, "highest_NQR_line_MHz": 0.298}}}, "structure": {"cell": {"a": 3.629, "c": 29.314}, "sites": [["Ca", "2a", 0, 0, 0], ["Ca", "4e", 0, 0, 0.2901], ["Ni", "8g", 0, 0.5, 0.1039], ["Si", "4e", 0, 0, 0.1513], ["Si", "4e", 0, 0, 0.4411], ["N", "2b", 0, 0, 0.5], ["N", "4e", 0, 0, 0.2088]], "relaxed_in": "r²SCAN", "starting_structure": "a calculated one, made by putting other elements into a structure from the Materials Project or the Crystallography Open Database and relaxing it with the learned potential PET-OMat"}, "ground_state": {"method": "r²SCAN", "program": "our DFT code", "energy_above_hull_meV_per_atom": 31, "magnetic_order": "none"}, "notes_on_the_results": {"notes": ["By Löwdin's projections, N1's p orbital along the axis of Vzz holds 1.41 electrons, and the two across it 1.52 each on average; N2's p orbital along the axis of Vzz holds 1.44 electrons, and the two across it 1.46 each on average. These counts move charge from anions to cations, so they compare only between sites with like neighbours, and to about 0.03 electron. In our tests an imbalance of under 0.2 electron followed the gradient poorly.", "At Ca1, Ca2, Ni, Si1 and Si2, a coarser mesh of k-points may change the gradient by up to a quarter, or by 0.04 × 10²¹ V/m² where it is small."]}, "run_times": {"this_property": ["Our DFT code, r²SCAN single point with electric field gradients (14 atoms, 1,323 k-points): 14 s on 16 vCPUs (AMD EPYC).", "Our DFT code, r²SCAN single point with electric field gradients (14 atoms, 484 k-points): 23 s on 4 vCPUs (AMD EPYC).", "Our DFT code, r²SCAN single point (14 atoms, 484 k-points): 29 s on 4 vCPUs (AMD EPYC).", "Together these used 7.2 vCPU-minutes."]}}